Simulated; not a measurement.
{"formula": "Cu2CdGeTe2Se2", "space_group": "C2", "property": "surface energy and band edges", "of": {"face": "(1 1 -1)", "terminations": ["CuSe, with CuTe at 0.25 Å beneath it as cut", "Ge, with CdTeSe at 0.11 Å beneath it as cut"]}, "method": {"name": "r²SCAN+rVV10 on a slab, with HSE06 for the band edges that are marked so", "program": "dft", "known_error": "In our tests on ten faces, ionisation energies were on average 0.4 eV off in HSE06 and 0.8 in r²SCAN, and up to 1.1 and 1.7 too low (MgO), and seven faces' affinities 0.3 and 0.4 eV off on average, and up to 0.9 and 1.2; the surface energy is untested."}, "notes": ["The band edges given are the crystal's own.", "Broken Ge–Se bonds may be left dangling, and a face that rebonds can have a far lower energy and other band edges.", "The surface stress is rough: in our test on one face of a metal, it went from 0.8 to 1.9 N/m with the mesh and the thickness.", "The cut breaks 2.1 Cd–Te (2.81 Å), 2.1 Cu–Se (2.40 Å), 2.1 Cu–Te (2.56 Å) and 2.1 Ge–Se (2.42 Å) bonds per nm², for the two new faces together.", "The slab's two sides differ, so its energy and stress are their means, and any pair of numbers is in the order of the terminations.", "The slab is bare and stoichiometric. A learned potential (PET-OMat) chose its cut and starting positions, from which r²SCAN+rVV10 relaxed it, with its middle held. A reconstruction may have been missed.", "The remaining notes are on the crystal's structure and ground state.", "The ground state's two gaps alone don't show whether spin–orbit coupling has inverted the bands.", "r²SCAN+rVV10 puts Cu's and Ag's filled d levels too high, so such a compound's gap is typically 0.6 to 1.1 eV too narrow, and can close."], "caution": "Some of these results are doubtful; see the notes after them.", "structure": {"cell": {"a": 12.835, "b": 5.953, "c": 5.943, "beta": 116.65}, "sites": [["Cu", "4c", 0.2498, 0, 0.2764], ["Cd", "2a", 0, 0.4912, 0], ["Ge", "2b", 0, 0.0285, 0.5], ["Te", "4c", 0.1401, 0.7749, 0.8708], ["Se", "4c", 0.1336, 0.2421, 0.3976]], "relaxed_in": "r²SCAN+rVV10", "starting_structure": "a calculated one from the Open Quantum Materials Database", "slab": {"atoms": 40, "thickness_A": 21.0, "surface_cell": {"a": 7.07, "b": 7.15, "gamma": 107.5}}}, "values": {"mean_surface_energy_J_per_m2": 0.57, "ionisation_energy_eV": [5.38, 5.11], "electron_affinity_eV": [5.2, 4.93], "ionisation_energy_hse06_eV": [5.84, 5.36], "electron_affinity_hse06_eV": [5.06, 4.57], "work_function_eV": [5.41, 5.14], "mean_tensile_surface_stress_averaged_over_directions_N_per_m": 0.6, "outer_atoms_move_out_from_slab_middle_A": [{"Cu": -0.6, "Se": 0.25}, {"Ge": 0.19}]}, "ground_state": {"method": "r²SCAN+rVV10", "program": "dft", "energy_above_hull_meV_per_atom": 21, "magnetic_order": "none"}, "notes_on_the_results": {"notes": ["The slab has no gap, because its faces have states of their own or charge passes between them. Moments or a larger reconstruction could open a gap and lower the energy.", "HSE06 was run on a mesh that is coarse for a slab with no gap, so its band edges are less sure.", "The values leave out spin–orbit coupling, which takes the crystal's gap from 0.18 to 0.11 eV, and can move both band edges. If it inverts the bands, the real face may have states that cross the gap.", "Another cut of this face gives 0.56 J/m², as the mean of its two sides."]}, "run_times": {"this_property": ["The learned potential PET-OMat, first guess at the structure, which DFT may not use (8 atoms): 9 s on 4 vCPUs (AMD EPYC).", "The learned potential PET-OMat, screening and relaxations of candidate slabs, 3 runs (at most 128 atoms): from 45 s (1 face) to 4.8 min (15 faces) on 16 vCPUs, summing to 6.5 min.", "r²SCAN+rVV10 relaxation in a fixed cell, 10 runs (cell with vacuum): from 29 s (24 atoms, 16 k-points, 4 steps) to 3.2 min (40 atoms, 36 k-points, 5 steps) on 16 vCPUs (AMD EPYC), summing to 15 min.", "r²SCAN+rVV10 single point, 17 runs: from 14 s (24 atoms, 9 k-points, cell with vacuum) to 2.8 min (40 atoms, 64 k-points, cell with vacuum) on 16 vCPUs (AMD EPYC), summing to 20 min.", "r²SCAN+rVV10 single point, 3 runs: from 32 s (8 atoms, 128 k-points) to 37 s (8 atoms, 150 k-points) on 4 vCPUs (AMD EPYC), summing to 1.7 min.", "r²SCAN+rVV10 single point with band energies, 2 runs (cell with vacuum): 66 s (32 atoms, 25 k-points, bands at 28 k-points) and 3.7 min (64 atoms, 15 k-points, bands at 18 k-points) on 16 vCPUs (AMD EPYC).", "r²SCAN+rVV10 single point with band energies, 2 runs (8 atoms, bands at 1 k-point): 12 s (75 k-points) and 15 s (5×5×5 k-mesh) on 4 vCPUs (AMD EPYC).", "HSE06 single point with band energies, 2 runs (8 atoms, 75 k-points): 38 s (bands at 1 k-point) and 41 s (bands at 5 k-points) on 16 vCPUs (AMD EPYC).", "HSE06 single point (8 atoms, 75 k-points): 91 s on 16 vCPUs (Intel Xeon).", "HSE06 single point, 4 runs (cell with vacuum): from 67 s (24 atoms, 9 k-points) to 6.7 min (48 atoms, 6 k-points) on 16 vCPUs (AMD EPYC), summing to 11 min.", "Together these used 16 vCPU-hours.", "These runs were for 4 cuts of its faces together."]}}